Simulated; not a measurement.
{"formula": "Ca2Hf7O16", "space_group": "R-3", "property": "effective masses", "method": {"name": "r²SCAN without spin–orbit coupling or phonons, as the bare bands' conductivity masses, averaged over each edge's carriers at 300 K", "program": "The DFT code and BoltzTraP2 26.3.1"}, "notes": ["A carrier's mass is the harmonic mean over directions.", "The distance to the next band is the least at one k-point, among the states within 0.1 eV of the edge.", "Coordinates of k are in the reciprocal axes of the conventional cell.", "The remaining notes are on the crystal's structure and ground state.", "The gap in r²SCAN is typically 20 to 30% too narrow, by our tests."], "caution": "Some of these results are doubtful; see the notes after them.", "values": {"electron_mass_mₑ": 4.7, "electron_masses_by_direction_mₑ": {"in the ab plane": 5.5, "along c": 3.6}, "electron_density_of_states_mass_mₑ": 10, "effective_density_of_conduction_states_at_300_K_per_cm3": 8.2e+20, "conduction_bottom_at": "near k = (0.57, −0.37, 1.07)", "distance_to_the_next_conduction_band_eV": 0.14, "hole_mass_mₑ": 4.2, "hole_masses_by_direction_mₑ": {"in the ab plane": 2.9, "along c": 39}, "hole_density_of_states_mass_mₑ": 4.5, "effective_density_of_valence_states_at_300_K_per_cm3": 2.4e+20, "valence_top_at": "zone-boundary point k = (0, 0, 1.5)", "distance_to_the_next_valence_band_eV": 0.16}, "structure": {"cell": {"a": 6.327, "c": 26.355}, "sites": [["Ca", "6c", 0, 0, 0.3333], ["Hf", "3a", 0, 0, 0], ["Hf", "18f", 0.0016, 0.3725, 0.8859], ["O", "6c", 0, 0, 0.238], ["O", "6c", 0, 0, 0.4263], ["O", "18f", 0.0077, 0.2882, 0.9596], ["O", "18f", 0.0135, 0.2877, 0.1361]], "relaxed_in": "r²SCAN", "starting_structure": "a calculated one from the Materials Project"}, "ground_state": {"method": "r²SCAN", "program": "dft", "energy_above_hull_meV_per_atom": 3, "magnetic_order": "none"}, "notes_on_the_results": {"notes": ["HSE06 puts the conduction bottom at Γ, so the electrons' masses may differ from these."], "on_the_method": {"known_error": "We have no test on bands as narrow as its electrons' and holes', whose masses depend strongly on the functional, and whose real carriers often hop as small polarons."}}, "run_times": {"this_property": ["r²SCAN single point with band energies, 5 runs (25 atoms, 32 k-points): from 6 s (bands at 35 k-points) to 88 s (bands at 320 k-points) on 16 vCPUs, summing to 3.7 min.", "r²SCAN single point with band energies (25 atoms, 32 k-points, bands at 1 k-point): 22 s on 4 vCPUs (AMD EPYC).", "BoltzTraP2, band interpolation and Boltzmann transport (25 atoms, 8 bands, 344 irreducible k-points): 5 s on 4 vCPUs (AMD EPYC).", "Together these used 60 vCPU-minutes."]}}